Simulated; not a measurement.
{"formula": "KMg2FeAlSi3O12", "space_group": "P1", "property": "Bader charges", "method": {"name": "r²SCAN+U (U = 2.5 eV on Fe), with Bader's analysis of the density", "program": "our DFT code", "known_error": "In our tests on over 100 crystals, our DFT code's and VASP's mean charges of an element differed by 0.01 e in the median, and by about 0.3 e at most, in perchlorates, where our DFT code's match a calculation with all the electrons."}, "notes": ["Sites are numbered by element in the order of the structure's list, and are given only where an element's atoms differ by 0.05 e or more.", "A Bader charge is not an oxidation state: in a salt it's usually smaller, and in an alloy it also counts how the atoms share the space.", "Our own script averages the atoms' charges, and gives any maximum of the density on a bond between two like atoms of a non-metal or metalloid to those atoms.", "The remaining notes are on the crystal's structure and ground state.", "In our tests on oxides, the gap in r²SCAN with a U missed measured ones by 0.5 eV on average, and was about as often too wide as too narrow.", "r²SCAN+U can choose the wrong magnetic order, or give one to a crystal that really has none."], "values": {"mean_charges_e": {"K": 0.9, "Mg": 1.76, "Fe": 1.96, "Al": 2.58, "Si": 3.34, "O": -1.58}, "charges_of_unlike_sites_e": {"O1": -1.69, "O2": -1.25, "O3": -1.6, "O4": -1.69, "O5": -1.61, "O6": -1.69, "O7": -1.52, "O8": -1.69, "O9": -1.69, "O10": -1.63, "O11": -1.23, "O12": -1.69}, "mean_basin_volumes_Å3": {"K": 20.6, "Mg": 4.6, "Fe": 7.0, "Al": 3.4, "Si": 2.8, "O": 16.2}}, "structure": {"cell": {"a": 5.241, "b": 5.277, "c": 10.202, "alpha": 85.88, "beta": 81.14, "gamma": 60.61}, "sites": [["K", "1a", 0.0018, 0.0048, -0.0094], ["Mg", "1a", 0.1655, 0.6844, 0.4694], ["Mg", "1a", 0.8438, 0.3288, 0.4685], ["Fe", "1a", 0.4979, 0.0036, 0.4684], ["Al", "1a", 0.6015, 0.6791, 0.1967], ["Si", "1a", 0.2686, 0.3403, 0.1933], ["Si", "1a", 0.411, 0.3317, 0.7449], ["Si", "1a", 0.7463, 0.6674, 0.7451], ["O", "1a", 0.0609, 0.504, 0.8052], ["O", "1a", 0.1771, 0.0109, 0.5651], ["O", "1a", 0.2122, 0.3384, 0.359], ["O", "1a", 0.3724, 0.5741, 0.1407], ["O", "1a", 0.4631, 0.3343, 0.5847], ["O", "1a", 0.5124, 0.0227, 0.1362], ["O", "1a", 0.5411, 0.6791, 0.3723], ["O", "1a", 0.5589, 0.0003, 0.8031], ["O", "1a", 0.5649, 0.4965, 0.8032], ["O", "1a", 0.8053, 0.6655, 0.5858], ["O", "1a", 0.8205, 0.0044, 0.3841], ["O", "1a", 0.9623, 0.4309, 0.139]], "relaxed_in": "r²SCAN+U (U = 2.5 eV on Fe)", "starting_structure": "a calculated one from the Materials Project"}, "ground_state": {"method": "r²SCAN+U", "program": "our DFT code", "energy_above_hull_meV_per_atom": 33, "magnetic_order": "antiferromagnetic"}, "run_times": {"this_property": ["Our DFT code, r²SCAN+U single point with Bader charges (40 atoms, 84 k-points, spin-polarised): 3.9 min on 16 vCPUs (Intel Xeon)."]}}